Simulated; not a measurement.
{"formula": "K6SrBr8", "space_group": "Fm-3m", "property": "band gap", "method": {"name": "HSE06, without phonons or spin–orbit coupling, but for the values that name the coupling", "program": "dft"}, "notes": ["The change that spin–orbit coupling makes to the gap is from HSE06 made self-consistent with it."], "values": {"band_gap_eV": 5.79, "gap_type": "direct", "valence_top_at": "Γ", "conduction_bottom_at": "Γ", "least_direct_gap_eV": 5.79, "band_gap_with_spin_orbit_eV": 5.61, "least_direct_gap_with_spin_orbit_eV": 5.61}, "structure": {"cell": {"a": 13.072}, "sites": [["K", "24d", 0, 0.25, 0.25], ["Sr", "4a", 0, 0, 0], ["Br", "8c", 0.25, 0.25, 0.25], ["Br", "24e", 0.2326, 0, 0]], "relaxed_in": "r²SCAN+rVV10", "starting_structure": "a calculated one from the Alexandria database"}, "ground_state": {"method": "r²SCAN+rVV10", "program": "dft", "energy_above_hull_meV_per_atom": 17, "band_gap_eV": 5.17, "magnetic_order": "none"}, "notes_on_the_results": {"on_the_method": {"known_error": "In our tests on ten ionic halides to which it gave 4 to 6 eV, HSE06 was 1.1 to 2.6 eV narrower than the measured band gap."}}, "run_times": {"this_property": ["HSE06 single point with band energies (15 atoms, 2×2×2 k-mesh, bands at 1 k-point): 13 s on 16 vCPUs (AMD EPYC).", "r²SCAN+SOC single point with band energies (15 atoms, 16 k-points, with a search for the band edges over many further k-points): 8 s on 16 vCPUs (Intel Xeon).", "HSE06+SOC single point (15 atoms, 2×2×2 k-mesh): 30 s on 16 vCPUs (AMD EPYC).", "r²SCAN single point, 2 runs (15 atoms): 4 s (16 k-points) and 11 s (4×4×4 k-mesh) on 4 vCPUs (AMD EPYC).", "r²SCAN single point with band energies, 2 runs (15 atoms, 16 k-points): 4 s (bands at 2 k-points) and 10 s (bands at 22 k-points) on 4 vCPUs (AMD EPYC).", "Together these used 16 vCPU-minutes."]}}